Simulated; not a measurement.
{"series": "on hydroxylated bixbyite In₂O₃(111), with 3.4 bridging OH per nm²: InMe₂(dmp) binds at O–H and loses L as HL", "what_changes": "which ligand L reacts", "about": "These values are gathered from the members' own records, and the series may have further members that aren't given here. A pair of members is compared in the methods that have both. The methods disagree on it if two put it in opposite orders, each by more than any stated margin, and it's otherwise too close to tell if one is within that margin. Signs are counted likewise. A percentage is null where the mean size is within the margin. Agreement between methods doesn't show that they're right.", "quantities": [{"quantity": "the barrier from the lowest earlier minimum on the surface to the saddle, in eV"}, {"quantity": "the largest rise on the whole way from the reactants to the products, any desorption included, in eV"}, {"quantity": "the saddle's energy from the gas, in eV"}, {"quantity": "the adsorption energy, in eV", "methods_and_checks": ["Plane-wave PAW DFT on slabs in the DFT code, with no zero-point terms. A learned potential proposed the structures, r²SCAN+rVV10 converged them, and any other method is a single point on those. This sort of step missed our check against measurements. Against 4 measured apparent activation energies, of silanes with silica's OH and of water with Al–CH₃, with zero-point terms added, r²SCAN+rVV10 was off by 0.27 eV on average (31% of their mean size), and too low in 2. On the same structures the error was 0.26 eV (30%) in HSE06-D3(BJ), 0.28 eV (33%) in rev-vdW-DF2, 0.48 eV (56%) in RPBE. Of 5 differences over 0.3 eV between those cases, r²SCAN+rVV10 had the right sign in 3, and was off by 0.45 eV (55%) on average. One reference was measured in supercritical CO₂, and one is our slope through two measured rates. No barrier of a metal precursor, or on a nitride, was checked. As a rough test of energies, one molecule's ligand exchanges in r²SCAN+rVV10 released this share of a whole cycle's measured heat, which includes the film's condensation: 72% for Al₂O₃. RPBE has no dispersion term, so can put a state that dispersion binds, as it does a large adsorbed molecule, far too high. The methods' agreement is therefore also counted without it."], "members": [{"member": "Me", "note": "Its own record lists a doubt. Its path starts with a bond already parted, so its barrier may be only a later part's.", "r²SCAN+rVV10": -1.46, "HSE06-D3(BJ)": -1.59, "rev-vdW-DF2": -1.2, "RPBE": 0.2}, {"member": "dmp", "note": "Its own record lists a doubt. Its path starts with a bond already parted, so its barrier may be only a later part's.", "r²SCAN+rVV10": -1.46, "HSE06-D3(BJ)": -1.59, "rev-vdW-DF2": -1.2, "RPBE": 0.21}], "agreement": {"margin": 0.03, "all methods but RPBE": {"on_each_member's_sign": {"agree": 2, "disagree": 0}, "on_each_pair's_order": {"agree": 0, "disagree": 0, "too_close_to_tell": 1}}, "all methods": {"on_each_member's_sign": {"agree": 0, "disagree": 2}, "on_each_pair's_order": {"agree": 0, "disagree": 0, "too_close_to_tell": 1}}, "HSE06-D3(BJ) against r²SCAN+rVV10": {"on_each_member's_sign": {"agree": 2, "disagree": 0}, "on_each_pair's_order": {"agree": 0, "disagree": 0, "too_close_to_tell": 1}, "mean_difference": -0.13, "mean_absolute_difference_as_percent_of_the_mean_size": 8.9, "mean_absolute_difference_in_changes_between_members_as_percent_of_their_mean_size": null}, "rev-vdW-DF2 against r²SCAN+rVV10": {"on_each_member's_sign": {"agree": 2, "disagree": 0}, "on_each_pair's_order": {"agree": 0, "disagree": 0, "too_close_to_tell": 1}, "mean_difference": 0.26, "mean_absolute_difference_as_percent_of_the_mean_size": 17.8, "mean_absolute_difference_in_changes_between_members_as_percent_of_their_mean_size": null}, "RPBE against r²SCAN+rVV10": {"on_each_member's_sign": {"agree": 0, "disagree": 2}, "on_each_pair's_order": {"agree": 0, "disagree": 0, "too_close_to_tell": 1}, "mean_difference": 1.67, "mean_absolute_difference_as_percent_of_the_mean_size": 114.0, "mean_absolute_difference_in_changes_between_members_as_percent_of_their_mean_size": null}}}, {"quantity": "the reaction energy, in eV", "methods_and_checks": ["Plane-wave PAW DFT on slabs in the DFT code, with no zero-point terms. A learned potential proposed the structures, r²SCAN+rVV10 converged them, and any other method is a single point on those. This sort of step missed our check against measurements. Against 4 measured apparent activation energies, of silanes with silica's OH and of water with Al–CH₃, with zero-point terms added, r²SCAN+rVV10 was off by 0.27 eV on average (31% of their mean size), and too low in 2. On the same structures the error was 0.26 eV (30%) in HSE06-D3(BJ), 0.28 eV (33%) in rev-vdW-DF2, 0.48 eV (56%) in RPBE. Of 5 differences over 0.3 eV between those cases, r²SCAN+rVV10 had the right sign in 3, and was off by 0.45 eV (55%) on average. One reference was measured in supercritical CO₂, and one is our slope through two measured rates. No barrier of a metal precursor, or on a nitride, was checked. As a rough test of energies, one molecule's ligand exchanges in r²SCAN+rVV10 released this share of a whole cycle's measured heat, which includes the film's condensation: 72% for Al₂O₃. RPBE has no dispersion term, so can put a state that dispersion binds, as it does a large adsorbed molecule, far too high. The methods' agreement is therefore also counted without it."], "members": [{"member": "Me", "note": "Its own record lists a doubt. In RPBE another of its products lies lower. Its path starts with a bond already parted, so its barrier may be only a later part's.", "r²SCAN+rVV10": -2.21, "HSE06-D3(BJ)": -2.23, "rev-vdW-DF2": -1.82, "RPBE": -0.32}, {"member": "dmp", "note": "Its own record lists a doubt. Its path starts with a bond already parted, so its barrier may be only a later part's.", "r²SCAN+rVV10": -1.38, "HSE06-D3(BJ)": -1.47, "rev-vdW-DF2": -1.27, "RPBE": -1.02}], "agreement": {"margin": 0.03, "all methods but RPBE": {"on_each_member's_sign": {"agree": 2, "disagree": 0}, "on_each_pair's_order": {"agree": 1, "disagree": 0}}, "all methods": {"on_each_member's_sign": {"agree": 2, "disagree": 0}, "on_each_pair's_order": {"agree": 0, "disagree": 1}}, "HSE06-D3(BJ) against r²SCAN+rVV10": {"on_each_member's_sign": {"agree": 2, "disagree": 0}, "on_each_pair's_order": {"agree": 1, "disagree": 0}, "mean_difference": -0.055, "mean_absolute_difference_as_percent_of_the_mean_size": 3.1, "mean_absolute_difference_in_changes_between_members_as_percent_of_their_mean_size": 8.4}, "rev-vdW-DF2 against r²SCAN+rVV10": {"on_each_member's_sign": {"agree": 2, "disagree": 0}, "on_each_pair's_order": {"agree": 1, "disagree": 0}, "mean_difference": 0.25, "mean_absolute_difference_as_percent_of_the_mean_size": 13.9, "mean_absolute_difference_in_changes_between_members_as_percent_of_their_mean_size": 33.7}, "RPBE against r²SCAN+rVV10": {"on_each_member's_sign": {"agree": 2, "disagree": 0}, "on_each_pair's_order": {"agree": 0, "disagree": 1}, "mean_difference": 1.12, "mean_absolute_difference_as_percent_of_the_mean_size": 62.7, "mean_absolute_difference_in_changes_between_members_as_percent_of_their_mean_size": 184.3}}}]}